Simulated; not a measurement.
{"formula": "Y5In2Ga2", "space_group": "Cmce", "property": "relaxed structure and formation energy", "method": {"name": "r²SCAN", "program": "dft", "known_error": "On alloys and other crystals with few anions or none in our tests, it missed measured formation enthalpies by 0.05 eV per atom and volumes by 1.5% on average. Its competing phases and elements may have used any of our builds. Put on one zero, their energies agreed within 0.13 meV per atom in nine of ten, but about one magnetic run in fifty ended in another state."}, "notes": ["A learned potential took the relaxation's first steps, and DFT finished it. No distortion of lower symmetry was looked for, except any that an order of spins or orbitals brings, so the crystal may be unstable against one.", "The hull is built from a list of measured and predicted phases of these elements, in the same method. Most of those were relaxed by a learned potential and then loosely by DFT, which in a few left the potential's cell as it was.", "In our tests the cohesive energies of 22 transition metals missed by 0.4 eV per atom on average, and a compound carries its elements' errors in proportion.", "The states at the Fermi level are averaged over about 0.1 eV.", "A label such as Y1 counts that element's sites, in the structure's order.", "The formation energy is relative to hcp Y (ferromagnetic in r²SCAN, unlike the real metal; the moments lower that metal by about 40 meV per Y atom), tetragonal In and α-Ga.", "Our list of phases has no other structure of this formula, so none was compared."], "structure": {"cell": {"a": 15.933, "b": 7.886, "c": 7.67}, "sites": [["Y", "4a", 0, 0, 0], ["Y", "16g", 0.1302, 0.1859, 0.3229], ["In", "8d", 0.2183, 0, 0], ["Ga", "8f", 0, 0.1166, 0.6193]], "relaxed_in": "r²SCAN", "before_relaxation": {"source": "a calculated one from the Alexandria database", "space_group": "Cmce", "cell": {"a": 16.062, "b": 7.839, "c": 7.71}, "sites": [["Y", "4a", 0, 0, 0], ["Y", "16g", 0.1295, 0.1867, 0.3202], ["In", "8d", 0.2204, 0, 0], ["Ga", "8f", 0, 0.1174, 0.6191]]}}, "values": {"formation_energy_eV_per_atom": -0.608, "energy_above_hull_meV_per_atom": 60, "cohesive_energy_eV_per_atom": 4.06, "band_gap_eV": 0.0, "states_at_fermi_level_per_eV_per_atom": 0.71, "unenhanced_sommerfeld_coefficient_mJ_per_K2_per_mol_of_atoms": 1.67, "density_g_per_cm3": 5.61, "volume_Å3_per_atom": 26.77, "magnetic_order": "none", "dimensions_of_bonding": 3, "is_polar": false, "nearest_neighbours_Å": {"Ga–Ga": 2.59, "Y–Ga": 3.03, "Y–In": 3.13}, "neighbours": {"Y1": "4 Ga (2 at 3.06 and 2 at 3.16 Å), 2 In at 3.48 Å and 8 Y (4 at 3.50 and 4 at 3.55 Å)", "Y2": "3 Ga (1 at 3.03, 1 at 3.13 and 1 at 3.19 Å), 3 In (1 at 3.13, 1 at 3.15 and 1 at 3.20 Å) and 2 Y at 3.50 and 3.55 Å", "In": "7 Y at 3.13 to 3.48 Å", "Ga": "1 Ga at 2.59 Å and 8 Y at 3.03 to 3.19 Å"}, "shortest_distances_of_other_pairs_Å": {"In–In": 3.97}, "lowest_mixture_of_other_formulas": [{"formula": "Y3In2", "space_group": "I4/mcm", "share_of_atoms": 0.556, "formation_energy_eV_per_atom": -0.592, "structure_is_by_analogy": true}, {"formula": "YGa", "space_group": "Cmcm", "share_of_atoms": 0.444, "formation_energy_eV_per_atom": -0.764, "structure_is_from": "the Materials Project"}], "energy_above_that_mixture_meV_per_atom": 60}, "notes_on_the_results": {"notes": ["No lower state came from starting with parallel or opposed spins."]}, "run_times": {"relaxation_and_ground_state": ["The learned potential PET-MAD, first guess at the structure, which DFT may not use (18 atoms): 10 s on 4 vCPUs (AMD EPYC).", "r²SCAN single point, 3 runs (18 atoms): from 36 s (90 k-points, light settings) to 67 s (3×3×3 k-mesh, spin-polarised) on 4 vCPUs (Intel Xeon), summing to 2.3 min.", "r²SCAN single point, 10 runs: from 12 s (18 atoms, 90 k-points, spin-polarised, light settings) to 53 s (36 atoms, 48 k-points, spin-polarised, light settings) on 16 vCPUs, summing to 3.8 min.", "r²SCAN relaxation (18 atoms, 90 k-points, 5 steps): 25 s on 16 vCPUs (Intel Xeon).", "r²SCAN single point with band energies (18 atoms, 90 k-points, bands at 95 k-points): 27 s on 16 vCPUs (Intel Xeon).", "Together these used 85 vCPU-minutes."]}}